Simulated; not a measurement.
{"formula": "Sc6Cu5Ge", "space_group": "Immm", "property": "orbital make-up of the electronic states", "method": {"name": "r²SCAN, with Löwdin's projections of the states", "program": "our DFT code", "known_error": "In our tests on 61 crystals, our DFT code and VASP agreed within 0.05 eV on a centre and 1 point on a share nine times in ten, but another choice of orbitals often changes a share by 10 to 60% of itself, and typically moves a centre by 0.1 eV, or by 0.3 for an early metal's d and 0.7 for a metal's p."}, "notes": ["Our DFT code projects the states on free atoms' orbitals, made orthogonal by Löwdin's method, and our own script averages over energy, so counts and shares are approximate.", "A shell's centre is the mean energy of the middle 80% of its filled states, over all its element's atoms, and its marks are the means around their 10% and 90% points. Its count includes its share of the bonds, so a formally empty shell has one too.", "Energies are from the Fermi level, and states are counted down to −12 eV, or −17 for Sc 3d, Ge 4s and Ge 4p. A shell may have gaps between its marks, so its centre is a mean and needn't be a level. Weight in a distant band can pull a mark far out, and the centre too.", "Densities of states are of both spins, and are converged to about 5%, except beside narrow peaks and in dips. Those at the Fermi level are averaged over about 0.1 eV, so beside a steep edge they take in its tail.", "The rest of the states lies in shells that aren't named, such as most elements' outer s, or in no orbital, as between the atoms. Most metals' empty p shells aren't projected on, so their neighbours' counts and shares take in part of that weight.", "The d shell of Sc is wide enough to take in part of the neighbours' states, so its weight in the filled states and at the Fermi level can be too high."], "structure": {"cell": {"a": 4.588, "b": 6.514, "c": 13.85}, "sites": [["Sc", "4g", 0, 0.2453, 0], ["Sc", "8l", 0, 0.2526, 0.3315], ["Cu", "2b", 0, 0.5, 0.5], ["Cu", "4i", 0, 0, 0.1657], ["Cu", "4j", 0.5, 0, 0.3282], ["Ge", "2c", 0.5, 0.5, 0]], "relaxed_in": "r²SCAN", "starting_structure": "a calculated one from the Alexandria database"}, "values": {"filled_shells": {"Sc 3d": {"electrons_per_atom": 1.9, "centre_eV": -2.0, "lower_mark_eV": -4.3, "upper_mark_eV": -0.3}, "Cu 3d": {"electrons_per_atom": 9.7, "centre_eV": -3.35, "lower_mark_eV": -3.8, "upper_mark_eV": -2.7}, "Ge 4s": {"electrons_per_atom": 1.5, "centre_eV": -8.99, "lower_mark_eV": -9.5, "upper_mark_eV": -5.0}, "Ge 4p": {"electrons_per_atom": 3.5, "centre_eV": -2.83, "lower_mark_eV": -4.9, "upper_mark_eV": -0.9}}, "states_at_the_fermi_level_per_eV_per_atom": 0.62, "mean_states_per_eV_per_atom_in_ranges_from_the_fermi_level": {"−1.5 to 0 eV": 0.54, "−0.3 to 0 eV": 0.58, "0 to 0.3 eV": 0.7, "0 to 1.5 eV": 0.88}, "shares_at_the_fermi_level_percent": {"Sc 3d": 65, "Cu 3d": 7, "Ge 4p": 4, "the rest": 24}, "states_at_the_fermi_level_per_eV_per_atom_of_its_element": {"Sc 3d": 0.8, "Cu 3d": 0.11, "Ge 4s": 0.017, "Ge 4p": 0.26}}, "ground_state": {"method": "r²SCAN", "program": "our DFT code", "energy_above_hull_meV_per_atom": 37, "magnetic_order": "none"}, "notes_on_the_results": {"notes": ["Within 1.5 eV of the Fermi level the density of states, per eV and atom and averaged over about 0.1 eV, is highest (1.56) at +0.55 eV. It stays above half of that from +0.33 to +0.68 eV. Within 1.5 eV of the Fermi level it is lowest (0.24) at +0.85 eV."]}, "run_times": {"this_property": ["Our DFT code, r²SCAN single point with density of states (12 atoms, 8×8×8 k-mesh, 15×15×15 k-mesh for the density of states): 45 s on 16 vCPUs (AMD EPYC)."]}}